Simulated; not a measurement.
{"material": "amorphous Ge₂₃Se₅₇Te₂₀", "family": "selector and phase-change alloys", "design": {"base": "Se", "second": "Ge", "second_percent": 23, "third": "Te", "third_percent": 20, "fourth": null, "fourth_percent": 0}, "nominal_atomic_percent": {"Ge": 23.0, "Se": 57.0, "Te": 20.0}, "method": "One cell of this glass, which learned potentials quenched from the melt and DFT then relaxed. One cell's values scatter about the glass's. The melts were cooled under a load, which was chosen to bring six trial glasses near their measured densities. So fast a quench leaves more disorder than a real glass has, and the composition may really crystallise or unmix. VASP then calculated the cells in r²SCAN+rVV10 at one k-point, without spin. A cell counts as relaxed if no force is over 0.15 eV/Å. A learned potential proposes how the ions follow a strain or a field, and directions in which it slides are pinned. That can leave one cell's modulus a fifth too high. The moduli are Voigt's averages, an upper bound. Neighbours are counted within 0.4 Å of the sum of their covalent radii but not across four-membered rings, and their means are over the atoms. The mean bond length averages each kind of bond's median. The formation energy is from the elements' crystals and molecules, whose runs had their own cutoff and k-meshes, with no correction. The electrons' responses are plain r²SCAN's. The spectrum is of independent electrons on a finer mesh, with the empty bands raised by HSE06's shift. Tauc's line is fitted where α is 100,000 to 400,000 per cm. The index is at 1550 nm, from that spectrum alone. The index leaves out the defects' absorption, below the Tauc gap or under 0.25 eV in r²SCAN. A nearly gapless cell's index can be a fifth from the others'.", "check_against_measurements": {"summary": "Against measurements on chalcogenide films and glasses, this method's mean error, and its root-mean-square error in a change, were: density 3% low and 4% (32 cases, and 1 with no value); Young's modulus 14% low and 20% (32 cases); index 7% high and 11% (18 cases); dielectric constant κ 4% high and 24% (8 cases, and 2 with no value); Tauc gap 22% low and 29% (27 cases). Over amorphous materials of all sorts, they were 1% high and 2% for 50 bond lengths, and 1% high and 13% for 53 coordination numbers. Between like materials the Tauc gap did no better than predicting no change. There were too few cases to judge dielectric constant κ. No formation energy or thermal conductivity was compared.", "properties": {"density": {"bar": "met", "least_change_taken_as_resolved": "10%"}, "Young's modulus": {"bar": "missed, with an error in a change of 20%, against a bar of 13% and 44% for predicting no change", "least_change_taken_as_resolved": "22%"}, "refractive index": {"bar": "missed, with an error in a change of 11%, against a bar of 3.5% and 22% for predicting no change", "least_change_taken_as_resolved": "13%"}, "mean bond length": {"bar": "missed, with an error in a change of 2.7% among films, against a bar of 2% and 22% for predicting no change", "least_change_taken_as_resolved": "4%"}, "mean coordination number": {"bar": "missed, with an error in a change of 13% (15% among films), against a bar of 10% and 69% for predicting no change", "least_change_taken_as_resolved": "17%"}}, "failed": {"Tauc gap, between like materials": "an error in a change of 29%, against a bar of 9% and 24% for predicting no change"}}, "atoms_in_the_cell": {"Ge": 23, "Se": 57, "Te": 20}, "density_g_per_cm3": 4.44, "youngs_modulus_gpa": 15.635, "mean_coordination": 2.5, "mean_bond_length_angstrom": 2.445, "formation_energy_ev_per_atom": -0.11, "static_dielectric_constant": 10.416, "refractive_index": 2.708, "tauc_gap_ev": 1.323, "bulk_modulus_gpa": 10.292, "shear_modulus_gpa": 6.27, "electronic_dielectric_constant": 7.086, "hse06_gap_between_levels_at_gamma_ev": 1.331, "failures": [], "structure_from_the_learned_potential": {"cubic_cell_side_angstrom": 14.813, "positions_angstrom": {"Ge": [[4.611, 0.582, 2.049], [5.714, 12.42, 13.141], [3.506, 2.649, 8.491], [9.892, 2.338, 5.608], [8.344, 2.814, 12.432], [5.63, 8.774, 4.236], [10.613, 11.162, 11.88], [13.279, 3.097, 13.319], [3.341, 5.701, 8.364], [10.849, 12.072, 8.47], [5.14, 1.218, 11.627], [3.81, 7.753, 11.475], [8.976, 7.972, 2.647], [13.538, 6.296, 7.013], [4.668, 12.168, 3.726], [3.439, 11.381, 11.205], [10.485, 14.402, 3.297], [1.915, 14.399, 10.579], [7.467, 13.088, 1.514], [13.795, 12.23, 10.177], [9.246, 3.081, 8.938], [14.085, 14.291, 2.505], [1.206, 1.968, 1.235]], "Se": [[6.657, 14.143, 11.867], [12.909, 10.532, 11.628], [0.449, 14.635, 0.474], [9.334, 4.927, 11.9], [3.444, 12.967, 9.43], [10.309, 9.944, 2.354], [6.002, 2.997, 12.959], [2.111, 4.158, 9.703], [10.139, 13.301, 12.793], [12.391, 10.451, 7.491], [0.765, 14.373, 4.302], [12.06, 13.774, 9.576], [2.232, 9.416, 10.744], [7.997, 2.897, 6.931], [6.664, 0.404, 0.864], [13.686, 4.637, 11.514], [2.191, 0.951, 7.426], [5.022, 6.699, 9.754], [6.742, 8.644, 2.176], [4.971, 6.641, 5.026], [11.592, 2.983, 8.377], [8.381, 5.118, 9.773], [2.976, 6.361, 13.193], [4.617, 1.703, 4.166], [3.384, 12.213, 13.438], [3.579, 13.262, 1.921], [4.426, 4.155, 6.922], [7.048, 12.284, 3.676], [5.525, 1.762, 9.378], [1.038, 2.215, 3.558], [11.393, 1.096, 6.999], [9.425, 12.84, 6.754], [11.416, 3.758, 14.677], [13.119, 1.063, 12.11], [2.196, 7.36, 7.146], [3.524, 2.183, 0.662], [13.322, 12.032, 2.614], [0.519, 0.771, 9.068], [12.24, 0.957, 2.428], [5.883, 10.702, 11.29], [11.352, 6.306, 8.004], [2.858, 1.034, 12.233], [9.804, 13.324, 1.297], [8.801, 1.381, 10.559], [8.784, 1.083, 3.921], [9.61, 6.456, 0.913], [5.619, 8.808, 12.663], [9.258, 7.225, 4.886], [0.559, 12.931, 11.823], [10.86, 4.355, 4.848], [3.668, 10.014, 3.672], [0.401, 3.7, 14.634], [9.897, 9.285, 13.186], [6.546, 9.728, 6.223], [9.323, 10.953, 9.895], [6.962, 11.337, 14.789], [3.989, 12.995, 5.841]], "Te": [[1.04, 7.209, 3.838], [12.385, 14.047, 13.764], [9.616, 1.984, 14.561], [13.277, 7.629, 4.767], [13.259, 3.509, 4.273], [14.608, 3.983, 6.622], [4.277, 5.295, 2.985], [7.366, 5.538, 0.159], [0.247, 7.889, 1.205], [2.651, 8.332, 0.077], [11.391, 12.637, 4.995], [9.055, 9.629, 5.725], [11.996, 7.977, 9.848], [0.416, 11.602, 4.287], [6.637, 4.06, 2.338], [5.544, 0.186, 5.975], [14.691, 11.532, 7.832], [11.632, 9.481, 0.25], [0.133, 7.579, 8.76], [12.333, 6.665, 12.329]]}}, "structure_relaxed_by_dft": {"cubic_cell_side_angstrom": 14.831, "positions_angstrom": {"Ge": [[4.585, 0.65, 2.074], [5.686, 12.478, 13.242], [3.581, 2.652, 8.505], [9.914, 2.294, 5.681], [8.408, 2.781, 12.495], [5.629, 8.813, 4.229], [10.746, 11.049, 11.821], [13.266, 3.07, 13.256], [3.329, 5.716, 8.403], [10.905, 12.116, 8.434], [5.183, 1.235, 11.657], [3.739, 7.808, 11.528], [8.992, 8.002, 2.64], [13.61, 6.389, 7.051], [4.685, 12.184, 3.721], [3.439, 11.454, 11.272], [10.506, 14.439, 3.288], [1.966, 14.426, 10.569], [7.472, 13.146, 1.593], [13.917, 12.172, 10.083], [9.242, 3.003, 9.018], [14.084, 14.324, 2.489], [1.208, 1.878, 1.066]], "Se": [[6.696, 14.185, 11.991], [13.052, 10.484, 11.601], [0.434, 14.55, 0.406], [9.469, 4.849, 11.912], [3.584, 13.036, 9.497], [10.217, 10.032, 2.214], [6.053, 2.986, 13.008], [2.093, 4.106, 9.679], [10.229, 13.138, 12.812], [12.447, 10.473, 7.473], [0.819, 14.626, 4.21], [12.117, 13.737, 9.647], [2.213, 9.509, 10.764], [7.994, 2.783, 7.01], [6.738, 0.498, 1.058], [13.74, 4.622, 11.482], [2.32, 0.923, 7.409], [4.972, 6.68, 9.873], [6.738, 8.619, 2.171], [4.898, 6.7, 5.014], [11.59, 2.953, 8.501], [8.38, 5.044, 9.837], [2.883, 6.404, 13.232], [4.422, 1.755, 4.194], [3.341, 12.287, 13.503], [3.615, 13.317, 1.924], [4.544, 4.214, 7.002], [7.068, 12.275, 3.74], [5.581, 1.692, 9.39], [0.9, 2.248, 3.37], [11.448, 1.107, 7.058], [9.431, 12.949, 6.776], [11.462, 3.779, 14.658], [13.007, 1.04, 12.062], [2.198, 7.402, 7.234], [3.53, 2.145, 0.564], [13.392, 12.044, 2.735], [0.599, 0.746, 9.002], [12.246, 0.977, 2.409], [5.869, 10.731, 11.414], [11.382, 6.366, 7.976], [2.883, 1.082, 12.2], [9.802, 13.38, 1.282], [8.821, 1.295, 10.653], [8.788, 1.039, 3.996], [9.644, 6.357, 1.031], [5.486, 8.849, 12.797], [9.35, 7.333, 4.888], [0.57, 12.985, 11.808], [10.736, 4.395, 4.96], [3.667, 10.045, 3.618], [0.476, 3.585, 14.424], [9.996, 9.17, 13.114], [6.544, 9.706, 6.253], [9.442, 10.87, 9.83], [6.936, 11.4, 0.054], [3.949, 13.031, 5.811]], "Te": [[1.046, 7.166, 3.786], [12.466, 13.953, 13.709], [9.735, 1.927, 14.585], [13.483, 7.907, 4.918], [13.124, 3.71, 4.302], [14.563, 4.026, 6.617], [4.225, 5.405, 2.945], [7.396, 5.545, 0.198], [14.821, 7.531, 1.183], [2.25, 8.385, 14.802], [11.382, 12.676, 4.99], [9.042, 9.736, 5.712], [12.026, 7.93, 9.893], [0.515, 11.687, 4.371], [6.529, 4.066, 2.325], [5.507, 0.209, 5.876], [14.682, 11.707, 7.546], [11.65, 9.388, 0.235], [0.153, 7.619, 8.902], [12.369, 6.611, 12.371]]}}, "run_times": ["melt and quench on a learned NEP in LAMMPS, and an anneal on PET-MAD-S 1.6, 6 runs (100 atoms): 1,378 to 1,406 s each on 4 vCPUs (AMD EPYC).", "r²SCAN+rVV10 relaxation in VASP, 6 runs (100 atoms): 576 to 2,494 s each on 16 vCPUs (AMD EPYC, Intel Xeon).", "r²SCAN response to a field in VASP, 4 runs (100 atoms): 2,333 to 4,061 s each on 16 vCPUs (AMD EPYC).", "r²SCAN+rVV10 force constants in VASP, 4 runs (100 atoms): 737 to 1,344 s each on 16 vCPUs (AMD EPYC).", "r²SCAN+rVV10 elastic constants in VASP, 6 runs (100 atoms): 872 to 1,889 s each on 16 vCPUs (AMD EPYC, Intel Xeon).", "HSE06 levels in VASP, 4 runs (100 atoms): 250 to 346 s each on 16 vCPUs (AMD EPYC).", "r²SCAN optical spectrum in VASP, 4 runs (100 atoms): 527 to 1,069 s each on 16 vCPUs (AMD EPYC)."]}